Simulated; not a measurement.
{"formula": "Si3N4", "space_group": "P31c", "property": "point defect", "of": {"defect": "P on Si's site", "site": ["Si", "6c", 0.0863, 0.8329, 0.2921]}, "method": {"name": "r²SCAN supercell at one k-point, searched from several starting structures in PBEsol, corrected for its size, and set against HSE06's band edges, with the energies of the states that are stable or nearly so from a larger supercell of 168 atoms", "program": "VASP 6.6.1, with our DFT code for the band edges and the permittivity, and pydefect 0.10.1 for the correction", "known_error": "Twenty donors' levels were 0.15 eV from measured ones on average, but the seven deeper than 0.1 eV were 0.4 off and the worst 1.4; formation energies were 0.5 eV off for Schottky and Frenkel pairs, nearly all in halides, and a like calculation of neutral oxygen vacancies was 0.8 eV off; those tests had no larger supercell."}, "notes": ["Only the nearest neighbours are listed, so longer bonds may be left out. An element's sites are numbered in the order in which the structure lists them. HSE06 often makes so wide a gap too narrow, by a few tenths of an eV or, in the widest, by over 2 eV, so levels may lie further from one edge or both than is given, and one just inside the true gap may be missed. The edges' error also passes into the formation energies of charged states, and of those with a shallow or localised carrier.", "The remaining notes are on the crystal's structure and ground state.", "The gap in r²SCAN is typically 20 to 30% too narrow, by our tests."], "caution": "Some of these results are doubtful; see the notes after them.", "values": {"host_band_gap_eV": 6.13, "stable_charges": [1, -1], "further_charges_may_be_stable": true, "transition_levels": [{"charges": "+1/-1", "above_valence_band_eV": 4.33, "below_conduction_band_eV": 1.8}], "formation_energy_with_fermi_level_at_valence_band_top_eV": {"+1": -1.74, "0": 3.02, "-1": 6.93}, "formation_energy_with_fermi_level_in_mid_gap_eV": 1.33, "growth_for_these_energies": {"favours_the_defect": "most", "chemical_potentials_from_elements_at_0_K_eV": {"P": 0.0, "Si": -1.61}, "in_equilibrium_with": ["N₂ gas at 1000 K and 1 bar", "elemental P"]}, "capture_of_a_carrier": {"charge_before": -1, "captures": "hole", "zero_phonon_line_eV": 3.9, "relaxation_energy_eV": 2.24, "mean_phonon_energy_meV": 55, "huang_rhys_factor": 41.2, "classical_barrier_to_nonradiative_capture_eV": 0.31, "emission_peak_if_radiative_eV": 1.66, "emission_width_at_300_K_eV": 0.93}}, "structure": {"cell": {"a": 7.752, "c": 5.62}, "sites": [["Si", "6c", 0.082, 0.5125, 0], ["Si", "6c", 0.0863, 0.8329, 0.2921], ["N", "2a", 0, 0, 0.2927], ["N", "2b", "1/3", "2/3", 0.9444], ["N", "6c", 0.0034, 0.6852, 0.0386], ["N", "6c", 0.0455, 0.3902, 0.2727]], "relaxed_in": "r²SCAN", "starting_structure": "a calculated one from the Materials Project"}, "ground_state": {"method": "r²SCAN", "program": "our DFT code", "energy_above_hull_meV_per_atom": 0, "magnetic_order": "none"}, "notes_on_the_results": {"notes": ["Charges from +1 to −3 were calculated, in a supercell of 84 atoms whose images lie 9.6 Å apart. There, at one mean-value k-point, away from Γ, VASP relaxed 52 defect structures with PBEsol, and then, with r²SCAN, the best at each charge that the defect held. A relaxation stops, often at its first step in the second functional, once it is predicted to gain under 4 meV more in the first or 8 meV in the second, and that gain is counted. One that runs out of steps may have up to 50 meV left. The size correction (after Kumagai and Oba) uses a static permittivity of 7.6 to 7.8 by axis. Each of two sites of Si had its own search through the charges. The numbers here are for the site Si2, on which the defect costs least in r²SCAN, to within 0.05 eV, at a charge of −1.", "Aligned by the mean electrostatic potential, HSE06's valence-band top lies 0.70 eV below r²SCAN's, and its conduction-band bottom 0.10 eV above r²SCAN's, whose gap is 5.33 eV with the supercell's settings. Unless it is said below, a deep level stays put while those edges move, so its depth changes by that edge's shift.", "With r²SCAN, VASP also relaxed the states that are stable or nearly so in a larger supercell, of 168 atoms whose images lie 13.4 Å apart, and corrected them likewise. That changed their energies by −0.01 eV at +1, +0.01 eV at 0, +0.03 eV at −1, −0.05 eV at −2 and +0.07 eV at −3. The results include those changes, while the structures, the relaxation that follows a capture and any other state's energy are the first cell's. Counting from the valence-band top, the first cell alone gave (+1/−1) at 4.31 eV; (−1/−3) at 5.62 eV. Not all of that is settled.", "The level (+1/−1) takes more than one electron at once (negative U), and there the charge 0 lies 0.43 eV higher.", "At a charge of +1, it has 4 N at 1.66 Å, where Si had 4 N at 1.73 Å. At a charge of −1, it has 3 N at 1.67 to 1.70 Å, where Si had 4 N at 1.73 Å, and lies 0.9 Å off the site. At a charge of −3, it has 2 N at 1.72 to 1.81 Å, where Si had 4 N at 1.73 Å, and lies 0.9 Å off the site, and one N atom has moved 0.9 Å away from the defect's site.", "At a charge of −1 the defect can capture a hole from the valence-band top, which frees 3.90 eV. The atoms then move, by 4.6 amu^½ Å in mass-weighted distance, and give 2.24 eV to phonons, so the emission peaks at 1.66 eV. Of that relaxation, 0.22 eV is the correction for the cell's size, mostly for the ions' polarisation beyond it. The motion and its forces are only those within the cell. By the forces that set off that motion, the phonons' mean energy is 55 meV, and so the Huang–Rhys factor is 41. That makes the band 0.82 eV wide at half its height in the cold, and 0.93 eV at 300 K. The two states' parabolas cross 0.31 eV up, which is the classical barrier to capture without light. Any error in HSE06's gap passes into these energies. This capture is at the level (0/−1), 3.90 eV above the valence-band top and 2.23 eV below the conduction-band bottom. That isn't among the levels above, since the state at a charge of 0 misses being stable by 0.43 eV where it comes nearest. In that state, with one unpaired electron and 42% of the atoms' spin on one P, it has 4 N at 1.69 to 1.82 Å, where Si had 4 N at 1.73 Å, and lies 0.3 Å off the site. Stiff modes rule the phonons' mean energy, so the Huang–Rhys factor is a lower bound. The hole is taken from its band's edge, though by this method it first traps itself in this crystal, by perhaps 0.29 eV, which would lower the zero-phonon line by as much. In our tests in GaN, this method's emission peaks were 0.15 to 0.9 eV too low.", "The levels on the other site are only for information, and are from r²SCAN's energies in the first supercell, counted from HSE06's valence-band top. On Si1 it costs 0.07 eV less in mid-gap, and has (+1/−1) at 4.38 eV; (−1/−2) at 5.41 eV; (−2/−3) at 5.65 eV.", "At a charge of −3, but for the move of the conduction-band bottom to HSE06's, electrons are bound hardly more deeply than in the perfect crystal, if at all, and may lie on the host. So that charge isn't counted. Whether a charge more negative than −1 is stable isn't known, since that turns on an energy that this method can't give.", "These numbers aren't settled, and are only for information. With the Fermi level at the valence-band top, the formation energy came out at 12.71 eV at a charge of −2 and 18.21 eV at −3. Counted from the valence-band top, the runs put the level (−1/−3) at 5.64 eV.", "N₂ is taken as no richer than at 1000 K and 1 bar, and all else is at 0 K. With the Fermi level less than 1.74 eV above the valence-band top its energy is below zero, so it would form until it had pushed the Fermi level back.", "Another form of this crystal is 3 meV per atom lower, so this one may be unstable to a distortion that this supercell can't hold."]}, "run_times": {"this_property": ["Our DFT code, r²SCAN single point (28 atoms, 36 k-points): 8 s on 4 vCPUs (AMD EPYC).", "Our DFT code, HSE06 single point with band energies (28 atoms, 24 k-points, bands at 1 k-point): 51 s on 16 vCPUs (AMD EPYC).", "Our DFT code, r²SCAN single point with band energies (28 atoms, 80 k-points, bands at 4 k-points): 10 s on 4 vCPUs (AMD EPYC).", "Our DFT code, r²SCAN DFPT Γ-point phonons, permittivity and Born charges with their ground state (28 atoms, 36 k-points, 36-point k-mesh for the density and further k-points of its own for the field's response): 52 s on 16 vCPUs (AMD EPYC).", "pydefect, finite-size charge corrections, 59 runs: 2 to 3 s each on 4 vCPUs (AMD EPYC), summing to 2.1 min.", "Its runs, timed or not, include those on the perfect crystal, and any on an element, but not those behind its hull of competing phases."]}}